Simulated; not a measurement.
{"formula": "Zr4CrZn3", "space_group": "P4/mmm", "property": "Bader charges", "method": {"name": "r²SCAN, with Bader's analysis of the density", "program": "our DFT code", "known_error": "In our tests on over 100 crystals, our DFT code's and VASP's mean charges of an element differed by 0.01 e in the median, and by about 0.3 e at most, in perchlorates, where our DFT code's match a calculation with all the electrons."}, "notes": ["Sites are numbered by element in the order of the structure's list, and are given only where an element's atoms differ by 0.05 e or more.", "A Bader charge is not an oxidation state: in a salt it's usually smaller, and in an alloy it also counts how the atoms share the space.", "Our own script averages the atoms' charges, and gives any maximum of the density on a bond between two like atoms of a non-metal or metalloid to those atoms.", "Electrons between the atoms, as in an electride, count as an atom's unless the density has a maximum there.", "The remaining notes are on the crystal's structure and ground state.", "r²SCAN puts the magnetic metals Cr, Fe and Co too low in energy beside many of their compounds, so one that has been made can seem unstable, most of all where that element is among its competing phases.", "r²SCAN can give a metal moments that are too large, or that the real one lacks, and can choose the wrong order."], "caution": "The crystal's structure or ground state is in some doubt; see the notes after the results.", "values": {"mean_charges_e": {"Zr": 1.07, "Cr": -0.96, "Zn": -1.11}, "charges_of_unlike_sites_e": {"Zr1": 1.03, "Zr2": 1.11}, "mean_basin_volumes_Å3": {"Zr": 16.8, "Cr": 19.9, "Zn": 19.9}}, "structure": {"cell": {"a": 3.297, "c": 13.49}, "sites": [["Zr", "2g", 0, 0, 0.1236], ["Zr", "2g", 0, 0, 0.3748], ["Cr", "1c", 0.5, 0.5, 0], ["Zn", "1d", 0.5, 0.5, 0.5], ["Zn", "2h", 0.5, 0.5, 0.2506]], "relaxed_in": "r²SCAN", "starting_structure": "a calculated one from the Alexandria database"}, "ground_state": {"method": "r²SCAN", "program": "our DFT code", "energy_above_hull_meV_per_atom": 55, "magnetic_order": "ferromagnetic", "kind_of_order_is_decided_in_this_method": false}, "notes_on_the_results": {"notes": ["The remaining notes are on the crystal's structure and ground state.", "The magnetic order is undecided, since the lowest states are too close to rank with confidence."]}, "run_times": {"this_property": ["Our DFT code, r²SCAN single point with Bader charges (8 atoms, 800 k-points, spin-polarised): 37 s on 16 vCPUs (AMD EPYC)."]}}